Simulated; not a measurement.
{"property": "XPS core-level shifts at a defect", "host": "α-Al₂O₃", "formula": "Al2O3", "space_group": "R-3c", "defect": "Zn on a site of Al next to Zr on a site of Al", "symbol": "Zn_Al–Zr_Al(0)", "charge": 0, "series": ["Core-level shifts of Zn in α-Al₂O₃", "Core-level shifts of Zr in α-Al₂O₃", "Core-level shifts of the host's atoms around a guest on a site of Al next to Zr on a site of Al in α-Al₂O₃"], "method": "Every value is calculated by DFT, and not measured, in the plane-wave PAW program VASP 6.6.1. The cell has 190 sites, on a lattice from r²SCAN in our DFT code, with one mean-value k-point, a cutoff of 410 eV, a finer grid for the density than usual and the PAW files Al_GW, O, Zn and Zr_sv. The start is the lowest state of this charge in an earlier search of many sites, shapes and spins, in r²SCAN and HSE06. Its relaxation is in the meta-GGA r²SCAN, as a closed shell. That state's bonds, charges and core levels are used to choose at most three atoms, within 5.5 Å of the defect. On that structure, r²SCAN, the screened hybrid HSE06 and the GGA PBEsol give each one's binding energy as the difference of two total energies (ΔSCF), without and with a whole core hole. Its electron leaves the cell, the valence electrons relax, and the atoms and the other core electrons are held. The hole has no spin, and there is no spin–orbit coupling. Such an energy holds a constant of the PAW file, so only its shift is given, from a reference in the same supercell. Our own code aligns each cell with the perfect one by its far atoms' core levels, and takes out the potential of a charged defect's images, as Kumagai and Oba's point charges (Phys. Rev. B 89, 195205) in the crystal's calculated static permittivity. Bader charges are from critic2, with the smooth valence density summed in the whole density's basins, so they can differ from all-electron ones. The warm-ups start from neutral atoms' density, which in a charged cell draws a harmless warning from VASP's mixer (BRMIX).", "definitions": "A positive shift is to a higher binding energy. It's that between two peaks of one sample, with one Fermi level, in the limit of few defects. A defect that moves the Fermi level also moves all the peaks together, which isn't counted. A charged defect's own potential is counted, with no screening by free carriers or by a nearby defect of the other sign. The initial-state part is from the Kohn–Sham core level in the ground state, and the screening part is the rest, which is negative where the electrons screen the hole better than at the reference. The final state is the one that an SCF with a closed shell reached, and there are no satellites, widths or intensities. Few atoms lie beside a dilute defect, so a shift doesn't show that its peak could be seen. A small v is a vacancy.", "lab_check": "This method missed its lab check, whose mark was a mean miss of 25%. On 36 shifts of a host's atom with one or two known bonds changed, r²SCAN's mean miss was 0.63 eV, or 56% of the measured shifts' mean size (59% in HSE06 and 52% in PBEsol). Of the 34 that were measured at 0.3 eV or more, it gave 33 the right sign and 1 almost no shift, but it gave the smaller shift of Si–H in silicon the wrong sign. All are lines of O, C, Si, Ge or As, so no metal's line was checked, and none was measured at a lone defect in a bulk crystal. They are of the same bond at a surface, at an interface or in a film, where its strain, screening and charge differ. Our shift was too large in 13 of the 14 where our defect was charged (mostly O–H), and too small in 15 of the 22 where it was neutral. On 6 shifts between two forms of a guest, mostly in heavily doped or implanted samples, r²SCAN's mean miss was 2.55 eV (89%), with every sign right. Most of that miss is from two shifts in SiO₂ between forms of opposite charge, which it made about 2.5 times too large.", "known_error": "In our tests in r²SCAN, a cell about twice as large moved 35 shifts at 16 charged defects by a mean 0.02 eV (1.5% of their mean size) and at most 0.08, and 12 shifts at 6 neutral ones by a mean 0.04 eV (6%) and at most 0.15, at a deep defect in silicon. A cutoff of 600 eV with harder PAW files for the light elements moved 20 shifts by a mean 0.01 eV (0.7%). Like atoms' core levels in the perfect cells differ by up to 0.04 eV, and mostly by under 0.01, so a shift of under 0.1 eV means little. Searching 61 defects again, with three times the random moves, found a lower state at 7 of their 183 stable charges (4%).", "lines": [{"line": "Zn 2p", "atom": "Zn1", "which": "the defect's own Zn", "neighbours_in_r²SCAN": "6 O at 1.91 to 2.30 Å", "Bader_charge_in_r²SCAN_e": 1.33, "against": "the line of Zn_Al(-1) in the same crystal", "shift_eV": {"r²SCAN": 0.71, "HSE06": 0.71, "PBEsol": 0.68}, "agreement_between_methods": "The three methods agree on the sign. They span 0.03 eV, or 4% of their mean size.", "parts_in_r²SCAN_eV": {"initial_state": 0.84, "screening": -0.13}, "alignment_and_images_included_in_r²SCAN_eV": 0.43, "reference_sites_in_r²SCAN": [{"neighbours": "6 O at 1.94 to 2.19 Å", "Bader_charge_e": 1.35}]}, {"line": "Zr 3d", "atom": "Zr2", "which": "the defect's own Zr", "neighbours_in_r²SCAN": "6 O at 2.03 to 2.07 Å", "Bader_charge_in_r²SCAN_e": 2.65, "against": "the line of Zr_Al(+1) in the same crystal", "shift_eV": {"r²SCAN": -0.74, "HSE06": -0.72, "PBEsol": -0.73}, "agreement_between_methods": "The three methods agree on the sign. They span 0.02 eV, or 3% of their mean size.", "parts_in_r²SCAN_eV": {"initial_state": -0.76, "screening": 0.02}, "alignment_and_images_included_in_r²SCAN_eV": -0.38, "reference_sites_in_r²SCAN": [{"neighbours": "6 O at 1.98 to 2.15 Å", "Bader_charge_e": 2.64}]}, {"line": "O 1s", "atom": "O11", "which": "the O whose bonds the defect changes most, or one of several such, which is on or near a site of its own, 2.1 Å from the nearest part of the defect", "neighbours_in_r²SCAN": "2 Al at 1.84 Å, 1 Zr at 2.07 Å and 1 Zn at 2.30 Å", "Bader_charge_in_r²SCAN_e": -1.53, "against": "the line of O in the perfect crystal", "shift_eV": {"r²SCAN": -0.47, "HSE06": -0.43, "PBEsol": -0.47}, "agreement_between_methods": "The three methods agree on the sign. They span 0.04 eV, or 9% of their mean size.", "parts_in_r²SCAN_eV": {"initial_state": -0.09, "screening": -0.38}, "alignment_and_images_included_in_r²SCAN_eV": 0.06, "reference_sites_in_r²SCAN": [{"neighbours": "4 Al at 1.86 to 1.97 Å", "Bader_charge_e": -1.68}]}], "structure_in_r²SCAN": {"shape": "One Zn lies 0.31 Å from a 6-fold site of Al, with 6 O at 1.91 to 2.30 Å. One Zr lies on a 6-fold site of Al, with 6 O at 2.03 to 2.07 Å. Those two atoms are 2.93 Å apart.", "largest_force_eV_per_Å": 0.02, "nearest_and_most_shifted_atoms": {"columns": "atom, x, y and z (Å from the defect's middle), Bader charge (e), and initial-state shift (eV; Al 2p, O 1s, Zn 2p and Zr 3d) from its own site in the perfect crystal, or for one of the defect's own atoms from its reference", "rows": ["Zn1 0.000 0.000 1.464 +1.33 +0.84", "Zr2 0.000 0.000 -1.464 +2.65 -0.76", "O3 1.815 -0.130 2.037 -1.58 -0.21", "O4 -1.021 -1.506 2.037 -1.58 -0.21", "O5 -0.795 1.637 2.037 -1.58 -0.21", "O6 -1.000 1.507 -2.385 -1.58 +0.30", "O7 1.805 0.113 -2.385 -1.58 +0.30", "O8 -0.805 -1.620 -2.385 -1.58 +0.30", "O9 0.837 1.379 -0.173 -1.53 -0.09", "O10 -1.613 0.035 -0.173 -1.53 -0.09", "O11 0.776 -1.414 -0.173 -1.53 -0.09", "Al12 -2.394 -1.378 0.701 +2.52 -0.09", "Al13 2.391 -1.384 0.701 +2.52 -0.09", "Al14 0.003 2.763 0.701 +2.52 -0.09", "Al15 2.478 1.429 -1.000 +2.52 +0.03", "Al16 -2.476 1.432 -1.000 +2.52 +0.03", "O17 3.881 -1.401 1.993 -1.68 -0.15", "O18 -0.727 4.062 1.993 -1.68 -0.15"]}, "references": {"Zn_Al(-1)": "One Zn lies on a 6-fold site of Al, with 6 O at 1.94 to 2.19 Å.", "Zr_Al(+1)": "One Zr lies on a 6-fold site of Al, with 6 O at 1.98 to 2.15 Å."}, "primitive_cell_Å": ["-4.7596 0.0000 0.0000", "2.3798 -4.1219 0.0000", "-2.3798 1.3740 4.3321"], "supercell_matrix": [[-2, -3, -1], [0, 2, -1], [3, 0, -1]], "nearest_image_Å": 12.7}, "run_times": ["r²SCAN relaxation in VASP, with core levels and a triplet's single point, 3 runs (190 atoms): 609 to 1,080 s each on 16 vCPUs (AMD EPYC, Intel Xeon).", "r²SCAN relaxation of the perfect cell in VASP, with core levels (190 atoms): 185 s on 16 vCPUs (Intel Xeon).", "r²SCAN single point in VASP, and its Bader charges in critic2, 4 runs (190 atoms): 283 to 443 s each on 16 vCPUs (AMD EPYC, Intel Xeon).", "r²SCAN single points without a core hole and with each, in VASP, from a semilocal warm-up, 4 runs (190 atoms): 408 to 1,373 s each on 16 vCPUs (AMD EPYC, Intel Xeon).", "HSE06 single point without a core hole, in VASP, from a semilocal warm-up, 4 runs (190 atoms): 898 to 1,123 s each on 16 vCPUs (AMD EPYC).", "HSE06 single point with a core hole, in VASP, from a semilocal warm-up, 6 runs (190 atoms): 1,099 to 1,847 s each on 16 vCPUs (AMD EPYC, Intel Xeon).", "PBEsol single points without a core hole and with each, in VASP, from a semilocal warm-up, 4 runs (190 atoms): 305 to 413 s each on 16 vCPUs (AMD EPYC).", "PBEsol single point without a core hole, in VASP, from a semilocal warm-up (190 atoms): 137 s on 16 vCPUs (AMD EPYC)."]}